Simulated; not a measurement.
{"formula": "RbAuSe", "space_group": "Cmcm", "property": "point defect", "of": {"defect": "Mn on Au's site"}, "method": {"name": "r²SCAN+rVV10 supercell at one k-point, searched from several starting structures in PBEsol, corrected for its size, and set against HSE06's band edges", "program": "VASP 6.6.1, with our DFT code for the band edges and the permittivity, and pydefect 0.10.1 for the correction", "known_error": "Twenty-nine levels of Ti to Cu, nearly all in tetrahedral semiconductors, were 0.2 eV from measured ones on average, but both in gaps of over 3.5 eV were 0.8 too high; formation energies were 0.5 eV off for Schottky and Frenkel pairs, nearly all in halides, and a like calculation of neutral oxygen vacancies was 0.8 eV off."}, "notes": ["Charges from +4 to −2 were calculated, in a supercell of 48 atoms whose images lie 12.6 Å apart. There, at one mean-value k-point, away from Γ, VASP relaxed 39 defect structures with PBEsol, and then, with r²SCAN+rVV10, the best at each charge that the defect held. A relaxation stops, often at its first step in the second functional, once it is predicted to gain under 4 meV more in the first or 8 meV in the second, and that gain is counted. One that runs out of steps may have up to 50 meV left. The size correction (after Kumagai and Oba) uses a static permittivity of 5.3 to 9.5 by axis.", "Only the nearest neighbours are listed, so longer bonds may be left out.", "The remaining notes are on the crystal's structure and ground state.", "The gap in r²SCAN+rVV10 is typically 20 to 30% too narrow, by our tests.", "With spin–orbit coupling a gap in r²SCAN+rVV10 is usually too narrow, so it needn't be nearer the real one than the gap without."], "caution": "Some of these results are doubtful; see the notes after them.", "structure": {"cell": {"a": 6.719, "b": 8.348, "c": 6.688}, "sites": [["Rb", "4c", 0, 0.3686, 0.25], ["Au", "4a", 0, 0, 0], ["Se", "4c", 0, 0.788, 0.25]], "relaxed_in": "r²SCAN+rVV10", "starting_structure": "a measured one from the Crystallography Open Database"}, "values": {"stable_charges": null, "transition_levels": null, "formation_energy_with_fermi_level_at_valence_band_top_eV": null, "formation_energy_with_fermi_level_in_mid_gap_eV": null}, "ground_state": {"method": "r²SCAN+rVV10", "program": "our DFT code", "energy_above_hull_meV_per_atom": 0, "magnetic_order": "none"}, "notes_on_the_results": {"notes": ["The band edges are HSE06's, by our DFT code, 2.7 eV apart. Aligned by the mean electrostatic potential, HSE06's valence-band top lies 0.37 eV below r²SCAN+rVV10's, and its conduction-band bottom 0.19 eV above r²SCAN+rVV10's, whose gap is 2.10 eV with the supercell's settings. These values leave out spin–orbit coupling, which narrows the ground state's gap by 0.10 eV. Unless it is said below, a deep level stays put while those edges move, so its depth changes by that edge's shift.", "The defect's levels aren't settled, since at a charge of +4 and +3 the whole cell rearranged. Started from the same rearrangement, the perfect supercell gains nothing that matters in PBEsol, so the rearrangement is the defect's own, and reaches too far for this cell.", "The study goes on without counting those runs of the defect, so none of the numbers below is settled. That leaves no calculated state at a charge of +4 and +3, though one there may be stable. It may lie far lower, so any formation energy below may be far too high, and any charge beyond those that were calculated is a guess. As the Fermi level rises through the gap, the defect's charge goes from +1 to 0, then −1. (+1/0) lies 1.39 eV above the valence-band top and 1.27 eV below the conduction-band bottom. (0/−1) lies 2.33 eV above the valence-band top and 0.32 eV below the conduction-band bottom.", "At a charge of +1, with five unpaired electrons and 96% of the atoms' spin on one Mn, it has 3 Se at 2.44 to 2.62 Å and 1 Au at 2.79 Å, where Au had 2 Se at 2.43 Å, and lies 1.1 Å off the site, and one Se atom has moved 0.7 Å towards the defect's site. At a charge of 0, with four unpaired electrons and 98% of the atoms' spin on one Mn, it has 2 Se at 2.36 Å, where Au had 2 Se at 2.43 Å. At a charge of −1, with five unpaired electrons and 95% of the atoms' spin on one Mn, it has 2 Se at 2.38 to 2.52 Å and 1 Au at 2.53 Å, where Au had 2 Se at 2.43 Å, and lies 0.7 Å off the site, and one Au atom has moved 0.8 Å off its site.", "Formation energy, not settled: 2.01 eV with the Fermi level in mid-gap (0.68 eV at the valence-band top and 1.75 eV at the conduction-band bottom), under the conditions of growth that favour the defect most, with chemical potentials, counted from the elements at 0 K, of −1.52 eV for Mn and 0.00 eV for Au, in equilibrium with elemental Au and solid Rb₂MnSe₂ from the Materials Project.", "At a charge of 0 the defect can capture a hole from the valence-band top, which frees 1.39 eV. Its luminescence isn't settled, since its levels aren't, so these numbers are only for information. The atoms then move, by 22.2 amu^½ Å in mass-weighted distance, and give 0.54 eV to phonons, so the emission peaks at 0.85 eV. Of that relaxation, 0.14 eV is the correction for the cell's size, mostly for the ions' polarisation beyond it. The motion and its forces are only those within the cell. By the forces that set off that motion, the phonons' mean energy is 6 meV, and so the Huang–Rhys factor is 89. That makes the band 0.13 eV wide at half its height in the cold, and 0.39 eV at 300 K. The two states' parabolas cross 0.34 eV up, which is the classical barrier to capture without light. Any error in HSE06's gap passes into these energies.", "At a charge of +4, +3, 0 and −1 at least one starting structure didn't settle, or rearranged the whole cell, and is left out. Where Mn has a partly filled d or f shell, its levels are less sure, since r²SCAN misplaces such a shell.", "These further numbers aren't settled. A state at a charge of +4 isn't counted, since the whole cell rearranged, and some of the charge is in a band. If it is counted, then by r²SCAN+rVV10's own states, at +4, +2, +1, 0, −1 and −2, the uncounted state at a charge of +4 misses being stable by 5.65 eV. A carrier in a wide orbital is counted from its band edge there, and moves with it from r²SCAN to HSE06. The energy of so spread a hole depends on the cell. At its one k-point, the perfect crystal's highest filled level lies 0.35 eV below the valence-band top."]}, "run_times": {"this_property": ["Our DFT code, r²SCAN single point, 2 runs (6 atoms): 6 s (60 k-points) and 6 s (192 k-points) on 4 vCPUs (AMD EPYC).", "Our DFT code, r²SCAN single point with band energies, 4 runs (6 atoms, 60 k-points): from 6 s to 8 s (both of those: bands at 16 k-points) on 4 vCPUs (AMD EPYC), summing to 29 s.", "Our DFT code, HSE06 single point with band energies (6 atoms, 64 k-points, bands at 3 k-points): 50 s on 16 vCPUs (AMD EPYC).", "Our DFT code, r²SCAN single point with band energies (6 atoms, 108 k-points, bands at 4 k-points): 8 s on 4 vCPUs (AMD EPYC).", "Our DFT code, r²SCAN DFPT Γ-point phonons, permittivity and Born charges with their ground state (6 atoms, 72 k-points, further k-points of its own for the field's response): 24 s on 16 vCPUs (AMD EPYC).", "pydefect, finite-size charge corrections, 40 runs: 2 to 4 s each on 4 vCPUs, summing to 1.7 min.", "Its runs, timed or not, include those on the perfect crystal, and any on an element, but not those behind its hull of competing phases."]}}